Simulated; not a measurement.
{"formula": "HfTaN", "space_group": "P4/nmm", "property": "electron–phonon coupling and superconductivity", "method": {"name": "Harmonic phonons and their coupling to the electrons by linear response in r²SCAN, without spin–orbit coupling, and then the isotropic Eliashberg equations, with an assumed μ* of 0.13, the conventional value (arXiv:cond-mat/9604124), which we take at the phonons' root mean square energy", "program": "dft", "known_error": "In our tests on 39 superconductors it gave 0.3 to 5.5 times the measured transition temperature, and typically 1.3 times, on 20 its λ was typically 1.5 times the value inferred from experiment, and a few metals that hardly superconduct, or don't, got transitions of up to 12 K."}, "notes": ["The mesh of phonons stands for a supercell 12 Å wide. The electrons' smearing of 0.4 eV, with which the phonons were calculated, can hide a weak charge-density wave. For the sums over the Fermi surface, the phonons and their coupling were interpolated onto a much denser mesh.", "Spin–orbit coupling is left out, which may matter with Ta.", "Our own script gets the gap at 0 K, which is Δ and not 2Δ, from the isotropic transition by Mitrović's fit, the coherence length from that gap, and the penetration depth from λ and the plasma energy, as means over directions for a crystal without defects."], "structure": {"origin_choice": 2, "cell": {"a": 3.303, "c": 7.74}, "sites": [["Hf", "2c", 0.25, 0.25, 0.1488], ["Ta", "2c", 0.25, 0.25, 0.5876], ["N", "2c", 0.25, 0.25, 0.8664]], "relaxed_in": "r²SCAN", "starting_structure": "a calculated one, made by putting other elements into a structure from the Materials Project or the Crystallography Open Database and relaxing it with the learned potential PET-OMat"}, "values": {"electron_phonon_coupling_lambda": 0.67, "lambda_by_the_element_that_moves": {"Hf": 0.29, "Ta": 0.25, "N": 0.14}, "three_lowest_branches_share_of_lambda_percent": 36, "most_strongly_coupled_share_of_the_zone_that_gives_half_of_lambda_percent": 35, "superconducting_temperature_K": 4.4, "superconducting_temperature_at_other_mu_star_K": {"0.10": 6.1, "0.16": 3.0}, "superconducting_temperature_anisotropic_K": 5.9, "superconducting_temperature_by_mcmillans_formula_K": 5.1, "superconducting_temperature_by_allen_and_dynes_formula_K": 5.2, "superconducting_gap_meV": 0.68, "gap_spread_percent": 98, "london_penetration_depth_nm": 50, "coherence_length_nm": 110, "sommerfeld_coefficient_with_phonon_enhancement_mJ_per_K2_per_mol_of_formula_units": 5.1, "states_of_both_spins_at_fermi_level_per_eV_per_atom": 0.43, "plasma_energy_eV": 5.1, "root_mean_square_fermi_speed_1e6_m_per_s": 0.57, "coupling_weighted_logarithmic_mean_phonon_energy_meV": 19, "coupling_weighted_root_mean_square_phonon_energy_meV": 30, "lambda_times_mean_square_phonon_energy_meV2": 580, "phonon_energy_below_which_half_of_lambda_lies_meV": 15, "highest_phonon_energy_meV": 73}, "ground_state": {"method": "r²SCAN", "program": "dft", "energy_above_hull_meV_per_atom": 48, "magnetic_order": "none"}, "notes_on_the_results": {"notes": ["The anisotropic transition temperature is from equations that let the gap vary over the Fermi surface, and follow the density of states away from the Fermi level. At a quarter of that temperature, the middle 90% of the states at the Fermi level have gaps of 0.43 to 1.20 meV, a spread of 98% of their mean.", "With an eighth of the points on the mesh for the Fermi surface, λ comes out 1% lower, and the transition 0.1 K lower. The full mesh's density of states is within 3% of the converged one. The phonons' own mesh wasn't refined. At q = (0, 0, 0.5), q = (0.5, 0, 0.5) and q = (0.5, 0.5, 0.5) in the reciprocal axes of the cell that is given, where a distortion would double the primitive cell, the phonons are merely interpolated, so an instability there could be missed."]}, "run_times": {"this_property": ["r²SCAN single point, 2 runs (6 atoms): 7 s (100 k-points) and 8 s (1,024 k-points) on 4 vCPUs (Intel Xeon).", "r²SCAN relaxation (6 atoms, 432 k-points, 2 steps): 13 s on 4 vCPUs (Intel Xeon Platinum 8259CL).", "r²SCAN DFPT electron–phonon coupling with its ground state, Boltzmann resistivity and Eliashberg equations (6 atoms, 432 k-points, 16-point q-mesh, 8,192-point fine k- and q-mesh): 9.9 min on 60 vCPUs (AMD EPYC).", "Together these used 10 vCPU-hours."]}}